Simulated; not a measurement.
{"formula": "AgCu2PS4", "space_group": "I-42m", "property": "band gap under pressure", "method": {"name": "r²SCAN, from cells of slightly less and more volume with the shape and atoms relaxed, at 0 K", "program": "dft", "known_error": "In our tests of r²SCAN on nine mostly stiff crystals without moments, the gap's dE/d ln V was on average 1.0 eV from the measured one and its dE/dP 7 meV per GPa, though a soft crystal's error per GPa can be many times that."}, "notes": ["The remaining notes are on the crystal's structure and ground state.", "r²SCAN puts Cu's and Ag's filled d levels too high, so such a compound's gap is typically 0.6 to 1.1 eV too narrow, and can close."], "structure": {"cell": {"a": 5.503, "c": 9.73}, "sites": [["Ag", "2a", 0, 0, 0], ["Cu", "4d", 0, 0.5, 0.25], ["P", "2b", 0, 0, 0.5], ["S", "8i", 0.2139, 0.2139, 0.3722]], "relaxed_in": "r²SCAN", "starting_structure": "a calculated one from the Alexandria database"}, "values": {"gap_slope_with_pressure_meV_per_GPa": 58.1, "gap_slope_with_log_volume_eV": -4.56, "least_direct_gap_slope_with_log_volume_eV": -4.47, "hydrostatic_bulk_modulus_GPa": 78.5}, "ground_state": {"method": "r²SCAN", "program": "dft", "energy_above_hull_meV_per_atom": 0, "band_gap_eV": 1.63, "magnetic_order": "none"}, "notes_on_the_results": {"notes": ["With 2% less and more volume (steps of 0.02 in ln V), and the shape and atoms relaxed, the pressure changes by +1.65 and −1.49 GPa, which is a bulk modulus of 78.5 GPa. Each 1% of volume changes a by 0.27% and c by 0.45%.", "The r²SCAN gap changes by +92 meV when squeezed and by −90 meV when stretched, so dE/d ln V is −4.56 eV and dE/dP is 58.1 meV per GPa.", "The least direct gap changes by +91 meV when squeezed and by −88 meV when stretched, so its dE/d ln V is −4.47 eV and its dE/dP is 56.9 meV per GPa."]}, "run_times": {"this_property": ["r²SCAN relaxation in a fixed cell, 7 runs (8 atoms, 245 k-points): from 15 s (1 step) to 29 s (3 steps) on 4 vCPUs (AMD EPYC), summing to 2.5 min.", "r²SCAN single point with band energies, 3 runs (8 atoms, 75 k-points): from 12 s (bands at 40 k-points) to 12 s (bands at 41 k-points) on 4 vCPUs (AMD EPYC), summing to 36 s.", "Together these used 12 vCPU-minutes."]}}